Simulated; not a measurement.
{"material": "amorphous SiO₂/largely crystalline HfO₂ with an oxide layer of 75% Ho and 25% Ce", "family": "dipole layers between amorphous silica and largely crystalline hafnia", "design": {"dopant": "Ho", "codopant": "Ce", "share": 25}, "added_cations_1e14_per_cm2": {"Ce": 1.81, "Ho": 5.44}, "method": "Learned potentials made this structure. NEP89 quenched the two films, and PET-MAD relaxed them, and then, with every mass set to 25 u, melted the middle of the stack at 5000 K, held it at 3200 K for 4.5 ps, cooled it to 1400 K in 9 ps and then to 100 K, and relaxed it. r²SCAN in our DFT code at 500 eV (PAW, Γ point, dipole correction) then relaxed it for up to 12 steps, towards 0.12 eV/Å. Atoms tagged 0 stayed where the potentials put them, and those tagged 2 moved as one body. The undoped stacks' and crystalline oxides' values were calculated beforehand in our DFT code, with the same PAW files. A threshold shift is the vacuum step of a blank, which is the same stack with a layer of HfO₂, less this stack's. The learned potential is poor for open 4f shells, so it melted Y in place of Ho, and only the DFT relaxation tells the two apart. There Ho is trivalent, with its 4f electrons held in the core, so their levels are left out of the gap.", "check_against_measurements": "This method missed its check: for six elements, differences between mean shifts were 0.32 V off, where 0.25 was allowed and predicting no change gives 0.44. That supports a large change's direction, and not its size. The other quantities are unchecked. No measured shift was compared for Ce. No measured shift was compared for Ho.", "limits": "There is no silicon channel, gate metal or fixed charge, and the layer was put at the interface by hand. The potentials have no explicit long-range electrostatics. PET-MAD's energies favour large dipoles more than r²SCAN's do, so it probably exaggerates differences between layers. The slab's free faces can set its gap. The melt's height is fixed by an assumed volume for each oxide, which the added thickness mostly repeats.", "note": "This is one small glass. Its step scatters from glass to glass by 0.6 to 1.2 V, depending on the layer, so only the mean of many is a prediction. A state's shares are as our DFT code divides it among the atoms, and another division would give other shares.", "caution": "Some of these results are doubtful; see the notes after them.", "zero_of_the_shifts": "The blank only adds HfO₂ to HfO₂, which should shift nothing, yet its vacuum step lies 0.26 ± 0.05 V from that of the stack with no layer, for an unknown cause. So the zero of these shifts is unsure by about that much, and those from the blank were mostly more negative than the measured ones.", "threshold_shift_of_all_cells_V": {"mean": -0.411, "standard_error": 0.067, "cells": 126, "mean_from_the_stack_with_no_layer": -0.133}, "r2SCAN": {"vacuum_step_hafnia_less_silica_eV": -0.846, "slab_gap_eV": 0.987, "highest_filled_state_shares": {"Si": 0.0, "O": 0.96, "Hf": 0.04, "Ho": 0.0, "Ce": 0.0}, "lowest_empty_state_shares": {"Si": 0.0, "O": 0.04, "Hf": 0.0, "Ho": 0.0, "Ce": 0.96}, "threshold_shift_V": -0.634, "largest_force_left_eV_per_angstrom": 0.1, "dopants": {"Ce": {"effective_coordination_number": 4.03, "oxygen_bond_angstrom": 2.165, "share_of_its_oxygens_on_Si": 0.88, "share_of_its_oxygens_on_Hf": 0.25}, "Ho": {"effective_coordination_number": 5.01, "oxygen_bond_angstrom": 2.233, "share_of_its_oxygens_on_Si": 0.65, "share_of_its_oxygens_on_Hf": 0.46}}, "Si_O_Si_bridges": 36, "oxygens_on_one_Si": 24, "O_O_bonds": 0}, "structure_from_the_learned_potentials": {"cell_angstrom": [10.5, 10.5, 29.0], "elements": "Si O Si O O O O O O Si O O Si O O O Si O O O Si O O O Si O O O O O Si O Si Si Si Si Si Si O O O O O Si Si O O O Si O O Si O Si Si O O Si O Si O O O O Si O O O O O Si O O Hf O O O O O O O O Hf Hf O Hf O O Hf O O O O O O O O O Hf Hf Hf Hf Hf Hf Hf O Hf O O O O O Hf Hf Hf Hf O O O Hf O O O Hf O O O Hf O O O O O Hf Hf O O O O Hf O Hf O O O Ho Ce Ce O O O O O O O Ho O Ho O O Ho O Ho Ho O", "tags": "001010011000010001111111000001010000111000110110110101100110010001101110211221221112112121212112221212111221111211212211222211222212122112121221111111111111111111111", "positions_angstrom": [[4.132, 8.754, 5.862], [2.688, 8.373, 5.161], [1.634, 8.533, 15.252], [7.721, 10.191, 6.224], [8.273, 0.858, 11.81], [3.812, 10.216, 6.47], [1.936, 1.716, 5.981], [2.368, 2.656, 10.528], [3.274, 9.087, 12.065], [5.612, 3.394, 6.574], [0.353, 2.418, 8.071], [10.269, 0.332, 6.577], [8.254, 7.881, 8.398], [9.255, 2.804, 10.263], [8.756, 3.938, 7.833], [3.432, 5.638, 8.281], [9.342, 2.672, 8.664], [8.304, 5.195, 14.615], [0.95, 5.01, 12.219], [6.685, 2.612, 10.499], [3.996, 7.791, 11.229], [7.007, 5.161, 9.95], [1.934, 2.677, 14.685], [1.496, 6.157, 9.892], [0.407, 1.832, 6.532], [3.043, 1.366, 8.25], [9.001, 9.326, 8.381], [4.945, 4.82, 6.151], [0.233, 7.231, 5.482], [0.299, 7.53, 11.845], [9.237, 6.753, 5.921], [3.444, 7.908, 9.72], [8.638, 3.799, 6.206], [2.546, 6.866, 8.906], [3.883, 5.871, 6.726], [1.753, 7.31, 6.008], [0.444, 6.063, 11.133], [4.13, 0.075, 12.178], [4.107, 0.674, 10.666], [9.83, 2.774, 5.705], [2.514, 5.866, 5.83], [5.71, 3.415, 8.179], [4.08, 3.186, 13.299], [7.605, 8.57, 16.254], [7.04, 8.724, 6.005], [7.775, 6.709, 12.252], [3.241, 8.428, 15.318], [8.46, 1.379, 8.186], [5.989, 3.876, 9.739], [1.558, 0.156, 10.269], [4.424, 7.41, 6.751], [8.068, 2.378, 11.329], [5.634, 8.903, 5.2], [7.977, 6.159, 10.763], [3.36, 2.074, 14.252], [9.16, 6.843, 7.544], [8.917, 5.226, 5.493], [2.717, 1.222, 9.865], [7.929, 7.624, 9.941], [3.354, 1.25, 6.682], [6.888, 8.104, 7.526], [9.497, 5.64, 10.542], [7.098, 3.296, 5.909], [4.581, 2.198, 6.17], [8.854, 0.055, 7.336], [7.681, 10.109, 15.757], [5.546, 10.195, 12.829], [1.863, 7.658, 7.628], [7.044, 8.533, 17.77], [5.541, 8.008, 11.454], [8.202, 3.589, 14.243], [8.114, 7.74, 5.258], [9.255, 1.427, 23.785], [0.621, 0.087, 18.018], [7.499, 3.239, 18.163], [6.446, 1.425, 23.835], [9.256, 4.93, 23.783], [9.396, 9.964, 18.605], [1.516, 3.176, 22.024], [4.012, 8.426, 23.786], [7.344, 8.35, 20.214], [4.769, 2.443, 18.979], [3.028, 8.198, 18.242], [0.05, 10.174, 23.412], [10.046, 4.851, 16.845], [6.385, 3.261, 19.859], [4.006, 1.432, 23.781], [5.003, 5.797, 14.531], [7.884, 1.427, 22.312], [7.394, 1.441, 20.231], [4.047, 6.675, 21.826], [0.24, 0.718, 16.254], [9.262, 8.428, 23.786], [8.978, 9.15, 13.148], [6.675, 7.569, 15.324], [4.003, 4.93, 23.787], [6.445, 4.925, 23.836], [4.041, 3.183, 21.826], [4.229, 0.361, 19.505], [5.3, 6.676, 23.412], [0.094, 6.758, 16.895], [2.635, 4.927, 22.31], [6.449, 5.317, 15.798], [3.8, 4.889, 18.26], [6.126, 7.093, 19.084], [6.766, 3.177, 22.023], [0.053, 6.676, 23.408], [0.941, 9.569, 14.232], [0.308, 1.984, 18.521], [2.806, 10.274, 18.23], [7.239, 5.955, 17.645], [9.292, 3.175, 21.829], [0.865, 6.378, 19.948], [8.752, 4.796, 18.537], [7.883, 4.927, 22.312], [7.572, 10.092, 19.27], [9.295, 10.175, 21.828], [1.197, 4.927, 23.833], [10.465, 4.51, 19.694], [1.484, 3.108, 19.661], [1.196, 1.425, 23.839], [6.452, 8.428, 23.838], [6.77, 10.175, 22.02], [5.296, 3.177, 23.41], [2.461, 4.968, 20.157], [1.865, 6.372, 18.026], [6.771, 6.678, 22.025], [5.303, 10.175, 23.41], [1.52, 10.177, 22.024], [4.046, 10.173, 21.829], [5.908, 0.334, 18.327], [9.296, 6.678, 21.826], [9.092, 7.867, 15.996], [2.639, 8.428, 22.312], [2.632, 1.427, 22.313], [9.787, 6.812, 18.741], [7.719, 4.886, 20.224], [1.522, 6.678, 22.018], [4.457, 6.799, 17.759], [0.046, 3.175, 23.412], [2.583, 1.466, 20.224], [7.888, 8.427, 22.313], [1.203, 8.425, 23.835], [1.987, 8.134, 19.951], [5.045, 4.244, 16.844], [9.356, 0.293, 14.607], [4.835, 7.694, 13.963], [3.027, 4.218, 11.804], [0.922, 7.056, 14.997], [4.647, 4.334, 10.465], [4.655, 8.734, 19.379], [1.234, 8.705, 16.903], [3.071, 0.82, 13.159], [3.54, 6.578, 12.182], [6.852, 3.331, 15.158], [0.635, 2.921, 16.287], [8.071, 3.387, 12.629], [9.382, 7.078, 13.708], [5.303, 5.147, 19.571], [2.289, 3.56, 17.88], [5.779, 2.081, 16.788], [9.348, 2.574, 14.785], [7.323, 9.343, 11.738], [1.011, 9.57, 11.983], [4.258, 1.538, 15.465]]}, "structure_after_r2SCAN": {"cell_angstrom": [10.5, 10.5, 29.0], "elements": "Si O Si O O O O O O Si O O Si O O O Si O O O Si O O O Si O O O O O Si O Si Si Si Si Si Si O O O O O Si Si O O O Si O O Si O Si Si O O Si O Si O O O O Si O O O O O Si O O Hf O O O O O O O O Hf Hf O Hf O O Hf O O O O O O O O O Hf Hf Hf Hf Hf Hf Hf O Hf O O O O O Hf Hf Hf Hf O O O Hf O O O Hf O O O Hf O O O O O Hf Hf O O O O Hf O Hf O O O Ho Ce Ce O O O O O O O Ho O Ho O O Ho O Ho Ho O", "tags": "001010011000010001111111000001010000111000110110110101100110010001101110211221221112112121212112221212111221111211212211222211222212122112121221111111111111111111111", "positions_angstrom": [[4.132, 8.754, 5.862], [2.688, 8.373, 5.161], [1.662, 8.438, 15.087], [7.721, 10.191, 6.224], [8.291, 0.833, 11.792], [3.812, 10.216, 6.47], [1.936, 1.716, 5.981], [2.367, 2.633, 10.548], [3.313, 9.06, 12.016], [5.612, 3.394, 6.574], [0.353, 2.418, 8.071], [10.269, 0.332, 6.577], [8.254, 7.881, 8.398], [9.284, 2.783, 10.259], [8.756, 3.938, 7.833], [3.432, 5.638, 8.281], [9.342, 2.672, 8.664], [8.38, 5.143, 14.532], [0.948, 4.986, 12.19], [6.702, 2.582, 10.463], [4.026, 7.779, 11.164], [6.987, 5.147, 9.927], [2.07, 2.751, 14.539], [1.488, 6.155, 9.868], [0.407, 1.832, 6.532], [3.043, 1.366, 8.25], [9.001, 9.326, 8.381], [4.945, 4.82, 6.151], [0.233, 7.231, 5.482], [0.275, 7.497, 11.785], [9.237, 6.753, 5.921], [3.45, 7.927, 9.684], [8.638, 3.799, 6.206], [2.546, 6.866, 8.906], [3.883, 5.871, 6.726], [1.753, 7.31, 6.008], [0.438, 6.019, 11.096], [4.167, 0.048, 12.133], [4.124, 0.66, 10.633], [9.83, 2.774, 5.705], [2.514, 5.866, 5.83], [5.71, 3.415, 8.179], [4.278, 3.051, 13.223], [7.685, 8.501, 16.115], [7.04, 8.724, 6.005], [7.749, 6.653, 12.234], [3.274, 8.357, 15.09], [8.46, 1.379, 8.186], [5.975, 3.853, 9.738], [1.581, 0.132, 10.235], [4.424, 7.41, 6.751], [8.081, 2.351, 11.294], [5.634, 8.903, 5.2], [7.966, 6.126, 10.74], [3.468, 2.021, 14.197], [9.16, 6.843, 7.544], [8.917, 5.226, 5.493], [2.726, 1.218, 9.856], [7.942, 7.609, 9.939], [3.354, 1.25, 6.682], [6.888, 8.104, 7.526], [9.484, 5.609, 10.506], [7.098, 3.296, 5.909], [4.581, 2.198, 6.17], [8.854, 0.055, 7.336], [7.782, 10.053, 15.66], [5.596, 10.156, 12.758], [1.863, 7.658, 7.628], [7.096, 8.433, 17.615], [5.58, 7.991, 11.363], [8.292, 3.538, 14.166], [8.114, 7.74, 5.258], [9.387, 1.304, 23.608], [0.698, -0.005, 17.816], [7.578, 3.134, 18.007], [6.578, 1.302, 23.659], [9.388, 4.806, 23.606], [9.467, 9.882, 18.393], [1.648, 3.053, 21.847], [4.143, 8.303, 23.61], [7.451, 8.237, 20.039], [4.869, 2.35, 18.801], [3.1, 8.095, 18.088], [0.182, 10.051, 23.235], [10.136, 4.73, 16.691], [6.468, 3.155, 19.716], [4.138, 1.309, 23.604], [5.055, 5.723, 14.423], [8.015, 1.304, 22.136], [7.483, 1.33, 20.054], [4.179, 6.552, 21.65], [0.333, 0.652, 16.061], [9.394, 8.305, 23.609], [8.919, 9.083, 13.101], [6.742, 7.518, 15.172], [4.135, 4.806, 23.61], [6.577, 4.802, 23.66], [4.173, 3.06, 21.65], [4.31, 0.246, 19.318], [5.432, 6.553, 23.235], [0.173, 6.636, 16.751], [2.767, 4.804, 22.134], [6.515, 5.22, 15.698], [3.877, 4.796, 18.11], [6.2, 6.998, 18.94], [6.898, 3.054, 21.846], [0.185, 6.553, 23.231], [0.938, 9.484, 14.095], [0.405, 1.884, 18.336], [2.871, 10.16, 18.06], [7.325, 5.852, 17.5], [9.424, 3.052, 21.652], [0.936, 6.266, 19.799], [8.837, 4.672, 18.374], [8.015, 4.804, 22.135], [7.652, 9.985, 19.097], [9.427, 10.052, 21.651], [1.328, 4.804, 23.657], [10.561, 4.405, 19.527], [1.57, 2.997, 19.496], [1.328, 1.302, 23.663], [6.584, 8.305, 23.661], [6.901, 10.052, 21.843], [5.428, 3.054, 23.233], [2.561, 4.848, 19.984], [1.938, 6.276, 17.857], [6.903, 6.555, 21.849], [5.435, 10.052, 23.234], [1.651, 10.054, 21.847], [4.178, 10.05, 21.652], [5.99, 0.236, 18.152], [9.428, 6.555, 21.649], [9.154, 7.778, 15.866], [2.77, 8.304, 22.136], [2.764, 1.304, 22.136], [9.868, 6.704, 18.579], [7.819, 4.766, 20.059], [1.654, 6.555, 21.841], [4.541, 6.699, 17.589], [0.178, 3.052, 23.236], [2.69, 1.363, 20.045], [8.02, 8.304, 22.137], [1.335, 8.302, 23.658], [2.078, 8.013, 19.794], [5.124, 4.137, 16.7], [9.398, 0.255, 14.469], [4.913, 7.603, 13.846], [3.055, 4.146, 11.884], [0.965, 6.962, 14.832], [4.633, 4.285, 10.474], [4.73, 8.633, 19.222], [1.298, 8.609, 16.734], [3.117, 0.756, 13.142], [3.584, 6.557, 12.112], [6.961, 3.246, 15.09], [0.738, 2.838, 16.146], [8.086, 3.373, 12.564], [9.39, 7.031, 13.635], [5.396, 5.048, 19.401], [2.365, 3.468, 17.714], [5.876, 1.992, 16.686], [9.456, 2.52, 14.65], [7.36, 9.335, 11.682], [1.061, 9.484, 11.893], [4.284, 1.456, 15.447]]}, "notes_on_the_results": {"known_limit": "Where our DFT code holds a lanthanide's 4f shell in the core, it uses pslibrary's PAW files with an added f projector. That projector was set by agreement with VASP, so a repeat in VASP isn't wholly independent. "}, "run_times": ["melt and quench of 2 cells with the learned potential PET-MAD, 64 runs (165 atoms): 2,097 to 5,542 s each on 4 vCPUs (AMD EPYC, Intel Xeon).", "r²SCAN relaxation in our DFT code, 128 runs (165 atoms): 341 to 6,477 s each on 16 vCPUs (AMD EPYC, Intel Xeon).", "HSE06 single point in our DFT code, 4 runs (165 atoms): 601 to 777 s each on 16 vCPUs (AMD EPYC)."]}